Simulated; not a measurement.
{"formula": "MoO(OH)", "space_group": "P2_1/m", "property": "altermagnetism and spin splitting", "method": {"name": "r²SCAN+U+rVV10 (U = 2.7 eV on Mo)", "program": "dft", "known_error": "Its classing of a given order agreed with a second analysis for all 137 antiferromagnets in our tests, so it is as sure as the calculated order and structure."}, "notes": ["The remaining notes are on the crystal's structure and ground state.", "r²SCAN+U+rVV10 can choose the wrong magnetic order, or give one to a crystal that really has none."], "caution": "The crystal's structure or ground state is in some doubt; see the notes after the results.", "structure": {"cell": {"a": 4.877, "b": 3.303, "c": 5.554, "beta": 111.36}, "sites": [["Mo", "2e", 0.003, 0.25, 0.2433], ["O", "2e", 0.2274, 0.25, 0.661], ["O", "2e", 0.7752, 0.25, 0.8392], ["H", "2e", 0.4568, 0.25, 0.7361]], "relaxed_in": "r²SCAN+U+rVV10 (U = 2.7 eV on Mo)", "starting_structure": "a calculated one from the Alexandria database"}, "values": {"is_altermagnet": false, "largest_spin_moment_within_a_sphere_μB": 1.74}, "ground_state": {"method": "r²SCAN+U+rVV10", "program": "dft", "energy_above_hull_meV_per_atom": 0, "magnetic_order": "antiferromagnetic"}, "notes_on_the_results": {"notes": ["In the calculated order, spins are opposed in all of the Mo–Mo pairs at 3.16 Å and in half at 3.30 Å. The real crystal's pattern can be another.", "It isn't an altermagnet, since a translation takes one spin's atoms to the other's, which makes the two spins' bands the same at every k-point. None of the orders that were searched is one.", "The remaining notes are on the crystal's structure and ground state.", "A U works against bonds between atoms of Mo or W, and favours moments in their place. In this crystal, atoms of Mo or W have moments, and their polyhedra share edges or faces. Not all such neighbours really bond. But if these do, their moments, their couplings and the gap may be false, and a form with shorter bonds may be more stable. An oxide may also seem much more stable than it is: of 36 with such moments, the U lowered the energy above the hull in 28, and by over 100 meV per atom in 11.", "The gap in r²SCAN+U+rVV10 may be too narrow, but a U on Mo or W can also open a gap in a crystal that is really a metal."]}}